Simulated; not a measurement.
{"material": "KNb₀.₂₅Sb₀.₇₅O₃/LaGaO₃ on SrTiO₃(001)", "family": "junctions of perovskite oxides", "design": {"substrate": "SrTiO3", "face": "001", "first": "KNb0.25Sb0.75O3", "second": "LaGaO3"}, "junction": "KNb₀.₂₅Sb₀.₇₅O₃/LaGaO₃ on SrTiO₃(001)", "structure": "perovskite", "substrate": "SrTiO₃", "face": "(001)", "method": {"program": "dft", "version": "0.2.0 for most permittivities and relaxations of superlattices", "settings": "PAW at 520 eV. Each layer is relaxed in r²SCAN as a strained bulk crystal. Its band edges are those of a dielectric-dependent hybrid, which is PBE0 with its share of exact exchange set once to the inverse of the layer's electronic permittivity in r²SCAN. r²SCAN adds the shifts from a finer k-mesh and from spin–orbit coupling. The potentials at the atoms of an r²SCAN superlattice line up the two layers, whose middles are held while the interfaces relax, and the barriers are the mean of its two interfaces'."}, "check_against_measurements": {"summary": "The barrier for holes was compared with five measured junctions (Schafranek et al., 2011; Treske et al., 2015; Baniecki et al., 2017; Kim et al., 2019; Hoffmann et al., 2026), which are too few for a verdict. Two of the five are photoemission values that their authors think 0.3 and 0.4 eV too small, and two more junctions were left out since laboratories disagree. Its mean error was 0.58 eV in a value, more than the measured values' mean size of 0.34 eV, and 0.43 eV in a change between two junctions, which beats predicting no change (0.73 eV) only through one of the five. Two barriers calculated as 1.1 eV were measured as 0.16 and 0.30 eV, and one calculated as −0.54 eV as 0.15 eV. HSE06, which hadn't been chosen beforehand, did better on the same five, with 0.37 eV in a value and 0.16 eV in a change. The barrier for electrons did worse than predicting no change, with a mean error of 1.2 eV on six junctions, whose values were derived from valence offsets and gaps, or from tunnelling fits that their authors call underestimates (Kim et al., 2017 and 2019; Cho et al., 2021). Alloys and the gaps are unchecked.", "properties": {"barrier for holes": {"bar": "missed, with too few cases, an error in a change of 0.43 eV, against a bar of 0.35 and 0.73 for predicting no change, and an error in a value of 0.58 eV, against a bar of 0.17", "least_change_taken_as_resolved": "0.75 eV"}}, "failed": {"barrier for electrons": "an error in a change of 0.83 eV, against a bar of 0.13 and 0.27 for predicting no change"}}, "warnings": "An alloy is one small ordered cell, the interfaces are undoped, and the atoms don't vibrate. Whether a layer could be grown, or would relax its strain, separate or take another structure, is untested. Each bulk layer keeps a centre of inversion, so a ferroelectric is calculated unpolarised. The superlattice's free planes can polarise. In five junctions with a titanate, barring their moves in the plane changed the r²SCAN line-up by up to 0.05 eV. Relaxed in the DFT code's r²SCAN, eleven alloys' lattice constants lay from 0.1% below to 0.8% above the interpolated ones, so an alloy's strains can be out by that much. Two B cations in equal amounts are in rock-salt order, whose gap may be far from a random alloy's. The layers share an AO plane at one interface and a BO₂ plane at the other, and the barriers are the mean of the two. Those planes leave no charge even where the cations' valences differ, so any electron gas is left out.", "definitions": "The barrier for electrons is the second layer's conduction edge less the first's, and that for holes is the first's valence edge less the second's. Of the four methods, the last is the result, and the only one that the check against measurements speaks of. The substrate only sets the lattice in the plane. Strain is positive under tension, against a lattice that in an alloy is interpolated linearly between calculated ones.", "barriers_from_the_first_layer_into_the_second_eV": {"r²SCAN": {"electrons": 2.732, "holes": -0.413}, "HSE06": {"electrons": 2.865, "holes": -0.492}, "dielectric-dependent hybrid": {"electrons": 2.759, "holes": -0.625}, "that hybrid with spin–orbit coupling": {"electrons": 2.754, "holes": -0.622}}, "calculated_alignment": "staggered (type II)", "layers": [{"material": "KNb₀.₂₅Sb₀.₇₅O₃", "is_an_ordered_model_of_an_alloy": true, "strains_along_the_cell_vectors_in_the_plane_percent": [-1.67, -1.67], "principal_strains_in_the_plane_percent": [-1.67, -1.67], "strain_along_the_growth_percent": 0.52, "mean_bonds_A": {"Nb–O": 1.972, "Sb–O": 1.966}, "mean_B_O_B_angles_degrees": {"in the plane": 179.8, "across the plane": 180.0}, "electronic_permittivity_r2scan": 4.2, "share_of_exact_exchange": 0.238, "orbitals_of_the_edges_r2scan": {"valence": {"O 2p": 1.0}, "conduction": {"O 2s": 0.194, "O 2p": 0.25, "Nb 5s": 0.024, "Nb 4d": 0.012, "Sb 5s": 0.503, "K 4s": 0.011}}, "gap_eV": {"r²SCAN": 2.039, "HSE06": 3.017, "dielectric-dependent hybrid": 3.643, "that hybrid with spin–orbit coupling": 3.645}, "structure_before_relaxing_A": {"symbols": ["O", "O", "O", "O", "O", "O", "O", "O", "O", "O", "O", "O", "Nb", "Sb", "Sb", "Sb", "K", "K", "K", "K"], "cell": [[5.524, 0.0, 0.0], [0.0, 5.524, 0.0], [0.0, 0.0, 8.025844]], "positions": [[1.2429, 1.5191, -0.200647], [4.0049, 1.2429, 0.200647], [1.5191, 4.2811, -0.200647], [4.2811, 4.0049, 0.200647], [0.276198, 0.0, 2.006461], [2.485802, 2.762, 2.006461], [1.2429, 1.5191, 4.21357], [4.0049, 1.2429, 3.812275], [1.5191, 4.2811, 4.21357], [4.2811, 4.0049, 3.812275], [-0.276198, 0.0, 6.019383], [3.038198, 2.762, 6.019383], [0.0, 0.0, 0.0], [2.762, 2.762, 0.0], [0.0, 0.0, 4.012922], [2.762, 2.762, 4.012922], [2.762, 0.0, 2.006461], [0.0, 2.762, 2.006461], [2.762, 0.0, 6.019383], [0.0, 2.762, 6.019383]]}, "structure_after_relaxing_A": {"symbols": ["O", "O", "O", "O", "O", "O", "O", "O", "O", "O", "O", "O", "Nb", "Sb", "Sb", "Sb", "K", "K", "K", "K"], "cell": [[5.524, 0.0, 0.0], [0.0, 5.524, 0.0], [-8e-06, -0.000136, 7.986216]], "positions": [[1.383509, 1.382666, 7.986321], [4.141143, 1.383455, 2.2e-05], [1.382849, 4.14041, 7.986194], [4.140482, 4.141198, -0.000105], [-0.000106, -0.00013, 2.002344], [2.762057, 2.762198, 2.001227], [1.378279, 1.385433, 3.992961], [4.13855, 1.378265, 3.993081], [1.385442, 4.145599, 3.993135], [4.145713, 4.138431, 3.993255], [5.524098, -6e-06, 5.983872], [2.761935, 2.761666, 5.984989], [0.0, 0.0, -0.0], [2.762, 2.762, -0.0], [-4e-06, -6.8e-05, 3.993108], [2.761996, 2.761932, 3.993108], [2.761981, 2.4e-05, 2.003815], [-5.4e-05, 2.761932, 2.00364], [2.76201, -0.00016, 5.982401], [4.6e-05, 2.761933, 5.982576]]}}, {"material": "LaGaO₃", "is_an_ordered_model_of_an_alloy": false, "strains_along_the_cell_vectors_in_the_plane_percent": [0.27, 0.27], "principal_strains_in_the_plane_percent": [0.27, 0.27], "strain_along_the_growth_percent": -0.28, "mean_bonds_A": {"Ga–O": 1.982}, "mean_B_O_B_angles_degrees": {"in the plane": 160.0, "across the plane": 157.4}, "electronic_permittivity_r2scan": 4.63, "share_of_exact_exchange": 0.216, "orbitals_of_the_edges_r2scan": {"valence": {"O 2p": 0.932, "La 5p": 0.015, "La 5d": 0.04, "La 4f": 0.008}, "conduction": {"O 2s": 0.251, "O 2p": 0.09, "Ga 4s": 0.512, "La 5s": 0.013, "La 6s": 0.073, "La 5d": 0.052, "La 4f": 0.009}}, "gap_eV": {"r²SCAN": 4.358, "HSE06": 5.389, "dielectric-dependent hybrid": 5.776, "that hybrid with spin–orbit coupling": 5.777}, "structure_before_relaxing_A": {"symbols": ["O", "O", "O", "O", "O", "O", "O", "O", "O", "O", "O", "O", "Ga", "Ga", "Ga", "Ga", "La", "La", "La", "La"], "cell": [[5.524, 0.0, 0.0], [0.0, 5.524, 0.0], [0.0, 0.0, 7.777301]], "positions": [[1.2429, 1.5191, -0.194455], [4.0049, 1.2429, 0.194455], [1.5191, 4.2811, -0.194455], [4.2811, 4.0049, 0.194455], [0.276168, 0.0, 1.944325], [2.485832, 2.762, 1.944325], [1.2429, 1.5191, 4.083106], [4.0049, 1.2429, 3.694196], [1.5191, 4.2811, 4.083106], [4.2811, 4.0049, 3.694196], [-0.276168, 0.0, 5.832976], [3.038168, 2.762, 5.832976], [0.0, 0.0, 0.0], [2.762, 2.762, 0.0], [0.0, 0.0, 3.888651], [2.762, 2.762, 3.888651], [2.762, 0.0, 1.944325], [0.0, 2.762, 1.944325], [2.762, 0.0, 5.832976], [0.0, 2.762, 5.832976]]}, "structure_after_relaxing_A": {"symbols": ["O", "O", "O", "O", "O", "O", "O", "O", "O", "O", "O", "O", "Ga", "Ga", "Ga", "Ga", "La", "La", "La", "La"], "cell": [[5.524, 0.0, 0.0], [0.0, 5.524, 0.0], [0.0, 0.0, 7.768151]], "positions": [[1.249102, 1.516124, 7.479342], [4.011102, 1.245876, 0.288809], [1.512898, 4.278124, 7.479342], [4.274898, 4.007876, 0.288809], [0.384251, 0.051706, 1.942038], [2.377749, 2.813706, 1.942038], [1.249102, 1.516124, 4.172884], [4.011102, 1.245876, 3.595267], [1.512898, 4.278124, 4.172884], [4.274898, 4.007876, 3.595267], [5.139749, -0.051706, 5.826113], [3.146251, 2.710294, 5.826113], [0.0, -0.0, 0.0], [2.762, 2.762, 0.0], [0.0, -0.0, 3.884075], [2.762, 2.762, 3.884075], [2.792411, -0.119571, 1.942038], [-0.030411, 2.642429, 1.942038], [2.731589, 0.119571, 5.826113], [0.030411, 2.881571, 5.826113]]}}], "superlattice": {"thicknesses_A": {"KNb₀.₂₅Sb₀.₇₅O₃": 22.0, "LaGaO₃": 25.2}, "atoms_held": [1, 3, 6, 8, 11, 14, 17, 20, 23, 26, 29, 31, 34, 36, 39, 42, 45, 48, 51, 53, 56, 59, 63, 66, 70, 73, 76, 79, 82, 85, 89, 92, 95, 98, 102, 105, 108, 111, 115, 118], "structure_before_relaxing_A": {"symbols": ["O", "O", "O", "O", "O", "O", "O", "O", "O", "O", "O", "O", "O", "O", "O", "O", "O", "O", "O", "O", "O", "O", "O", "O", "O", "O", "O", "O", "O", "O", "O", "O", "O", "Nb", "Nb", "Nb", "Sb", "Sb", "Sb", "Sb", "Sb", "Sb", "Sb", "Sb", "K", "K", "K", "K", "K", "K", "K", "K", "K", "K", "K", "O", "O", "O", "O", "O", "O", "O", "O", "O", "O", "O", "O", "O", "O", "O", "O", "O", "O", "O", "O", "O", "O", "O", "O", "O", "O", "O", "O", "O", "O", "O", "O", "O", "O", "O", "O", "O", "O", "O", "Ga", "Ga", "Ga", "Ga", "Ga", "Ga", "Ga", "Ga", "Ga", "Ga", "Ga", "Ga", "Ga", "La", "La", "La", "La", "La", "La", "La", "La", "La", "La", "La", "La", "La"], "cell": [[5.524, 0.0, 0.0], [0.0, 5.524, 0.0], [-2.2e-05, -0.000374, 47.208585]], "positions": [[1.383517, 1.382802, 0.000105], [1.383509, 1.382666, 7.986321], [1.383501, 1.38253, 15.972537], [4.141135, 1.383319, 7.986238], [4.141127, 1.383183, 15.972454], [1.382835, 4.140172, 47.208563], [1.382849, 4.14041, 7.986194], [1.382841, 4.140274, 15.97241], [4.140474, 4.141062, 7.986111], [4.140466, 4.140926, 15.972327], [5.523894, 5.52387, 2.002344], [5.523886, 5.523734, 9.98856], [5.523878, 5.523598, 17.974776], [2.762057, 2.762198, 2.001227], [2.762049, 2.762062, 9.987443], [2.762041, 2.761926, 17.973659], [1.378279, 1.385433, 3.992961], [1.378271, 1.385297, 11.979177], [1.378263, 1.385161, 19.965393], [4.13855, 1.378265, 3.993081], [4.138542, 1.378129, 11.979297], [4.138534, 1.377993, 19.965513], [1.385442, 4.145599, 3.993135], [1.385434, 4.145463, 11.979351], [1.385426, 4.145327, 19.965567], [4.145713, 4.138431, 3.993255], [4.145705, 4.138295, 11.979471], [4.145697, 4.138159, 19.965687], [9.8e-05, -6e-06, 5.983872], [9e-05, 5.523858, 13.970088], [2.761935, 2.761666, 5.984989], [2.761927, 2.76153, 13.971205], [2.761919, 2.761394, 21.957421], [0.0, -0.0, -0.0], [5.523992, 5.523864, 7.986216], [5.523984, 5.523728, 15.972432], [2.761992, 2.761864, 7.986216], [2.761984, 2.761728, 15.972432], [5.523996, 5.523932, 3.993108], [5.523988, 5.523796, 11.979324], [5.52398, 5.52366, 19.96554], [2.761996, 2.761932, 3.993108], [2.761988, 2.761796, 11.979324], [2.76198, 2.76166, 19.96554], [2.761981, 2.4e-05, 2.003815], [2.761973, 5.523888, 9.990031], [2.761965, 5.523752, 17.976247], [5.523946, 2.761932, 2.00364], [5.523938, 2.761796, 9.989856], [5.52393, 2.76166, 17.976072], [2.76201, 5.52384, 5.982401], [2.762002, 5.523704, 13.968617], [4.6e-05, 2.761933, 5.982576], [3.8e-05, 2.761797, 13.968792], [3e-05, 2.761661, 21.955008], [1.24908, 1.51575, 23.615323], [1.24908, 1.51575, 31.383474], [1.24908, 1.51575, 39.151625], [4.01108, 1.245502, 24.192941], [4.01108, 1.245502, 31.961092], [4.01108, 1.245502, 39.729243], [4.011102, 1.245876, 0.288809], [1.512876, 4.27775, 23.615323], [1.512876, 4.27775, 31.383474], [1.512876, 4.27775, 39.151625], [4.274876, 4.007502, 24.192941], [4.274876, 4.007502, 31.961092], [4.274876, 4.007502, 39.729243], [4.274898, 4.007876, 0.288809], [0.384229, 0.051332, 25.84617], [0.384229, 0.051332, 33.614321], [0.384229, 0.051332, 41.382472], [2.377727, 2.813332, 25.84617], [2.377727, 2.813332, 33.614321], [2.377727, 2.813332, 41.382472], [1.24908, 1.51575, 28.077016], [1.24908, 1.51575, 35.845167], [1.24908, 1.51575, 43.613318], [4.01108, 1.245502, 27.499399], [4.01108, 1.245502, 35.26755], [4.01108, 1.245502, 43.035701], [1.512876, 4.27775, 28.077016], [1.512876, 4.27775, 35.845167], [1.512876, 4.27775, 43.613318], [4.274876, 4.007502, 27.499399], [4.274876, 4.007502, 35.26755], [4.274876, 4.007502, 43.035701], [5.139727, 5.47192, 21.962094], [5.139727, 5.47192, 29.730245], [5.139727, 5.47192, 37.498396], [5.139727, 5.47192, 45.266547], [3.146229, 2.70992, 29.730245], [3.146229, 2.70992, 37.498396], [3.146229, 2.70992, 45.266547], [5.523978, 5.523626, 23.904132], [5.523978, 5.523626, 31.672283], [5.523978, 5.523626, 39.440434], [2.761978, 2.761626, 23.904132], [2.761978, 2.761626, 31.672283], [2.761978, 2.761626, 39.440434], [2.762, 2.762, 0.0], [5.523978, 5.523626, 27.788207], [5.523978, 5.523626, 35.556358], [5.523978, 5.523626, 43.324509], [2.761978, 2.761626, 27.788207], [2.761978, 2.761626, 35.556358], [2.761978, 2.761626, 43.324509], [2.792389, 5.404055, 25.84617], [2.792389, 5.404055, 33.614321], [2.792389, 5.404055, 41.382472], [5.493567, 2.642055, 25.84617], [5.493567, 2.642055, 33.614321], [5.493567, 2.642055, 41.382472], [2.731567, 0.119197, 21.962094], [2.731567, 0.119197, 29.730245], [2.731567, 0.119197, 37.498396], [2.731567, 0.119197, 45.266547], [0.030389, 2.881197, 29.730245], [0.030389, 2.881197, 37.498396], [0.030389, 2.881197, 45.266547]]}, "structure_after_relaxing_A": {"symbols": ["O", "O", "O", "O", "O", "O", "O", "O", "O", "O", "O", "O", "O", "O", "O", "O", "O", "O", "O", "O", "O", "O", "O", "O", "O", "O", "O", "O", "O", "O", "O", "O", "O", "Nb", "Nb", "Nb", "Sb", "Sb", "Sb", "Sb", "Sb", "Sb", "Sb", "Sb", "K", "K", "K", "K", "K", "K", "K", "K", "K", "K", "K", "O", "O", "O", "O", "O", "O", "O", "O", "O", "O", "O", "O", "O", "O", "O", "O", "O", "O", "O", "O", "O", "O", "O", "O", "O", "O", "O", "O", "O", "O", "O", "O", "O", "O", "O", "O", "O", "O", "O", "Ga", "Ga", "Ga", "Ga", "Ga", "Ga", "Ga", "Ga", "Ga", "Ga", "Ga", "Ga", "Ga", "La", "La", "La", "La", "La", "La", "La", "La", "La", "La", "La", "La", "La"], "cell": [[5.524, 0.0, 0.0], [0.0, 5.524, 0.0], [-2.2e-05, -0.000374, 47.208585]], "positions": [[1.397441, 1.376832, -0.259176], [1.383509, 1.382666, 7.986321], [1.384384, 1.370755, 15.950866], [4.141135, 1.383319, 7.986238], [4.140973, 1.37838, 15.981241], [1.364182, 4.151379, 46.938551], [1.382849, 4.14041, 7.986194], [1.373745, 4.126674, 15.954073], [4.140474, 4.141062, 7.986111], [4.133985, 4.135949, 15.979454], [5.599211, 5.531261, 2.022197], [5.523886, 5.523734, 9.98856], [5.564214, 5.516807, 17.967515], [2.678983, 2.776256, 2.01834], [2.762049, 2.762062, 9.987443], [2.701521, 2.751061, 17.965771], [1.368766, 1.386617, 4.038736], [1.378271, 1.385297, 11.979177], [1.235647, 1.510615, 20.039633], [4.143179, 1.38124, 3.968358], [4.138542, 1.378129, 11.979297], [3.921333, 1.152871, 19.945574], [1.374757, 4.160638, 4.042695], [1.385434, 4.145463, 11.979351], [1.591145, 4.346545, 20.096625], [4.147818, 4.15563, 3.971863], [4.145705, 4.138295, 11.979471], [4.304194, 3.96695, 19.870622], [-0.018129, 0.0052, 6.009497], [9e-05, 5.523858, 13.970088], [2.780566, 2.765463, 5.979382], [2.761927, 2.76153, 13.971205], [2.882004, 2.758253, 21.890056], [-0.042543, 0.024062, 0.098323], [5.523992, 5.523864, 7.986216], [5.526794, 5.514999, 15.959634], [2.761992, 2.761864, 7.986216], [2.758102, 2.753322, 15.961228], [5.524894, 5.532573, 4.034363], [5.523988, 5.523796, 11.979324], [5.510772, 5.510651, 19.955789], [2.751979, 2.771072, 3.966742], [2.761988, 2.761796, 11.979324], [2.770744, 2.75, 19.953213], [2.761468, 0.01622, 1.998029], [2.761973, 5.523888, 9.990031], [2.756131, 5.501156, 17.9328], [5.508691, 2.779338, 2.000855], [5.523938, 2.761796, 9.989856], [5.520414, 2.733593, 17.935543], [2.762263, 5.528629, 5.983267], [2.762002, 5.523704, 13.968617], [-0.002563, 2.766518, 5.983412], [3.8e-05, 2.761797, 13.968792], [0.016685, 2.751379, 22.089969], [1.518488, 1.257591, 23.799909], [1.24908, 1.51575, 31.383474], [1.251285, 1.512541, 39.157975], [4.166162, 1.368687, 24.124449], [4.01108, 1.245502, 31.961092], [4.013299, 1.242802, 39.724994], [4.181232, 1.42964, 0.012977], [1.428395, 4.155463, 23.825925], [1.512876, 4.27775, 31.383474], [1.512821, 4.272841, 39.154981], [4.096442, 4.200334, 24.110797], [4.274876, 4.007502, 31.961092], [4.27488, 4.004117, 39.723866], [4.118411, 4.189985, -0.00193], [0.313915, 0.051698, 25.888445], [0.384229, 0.051332, 33.614321], [0.371692, 0.043698, 41.362499], [2.445619, 2.772991, 25.886522], [2.377727, 2.813332, 33.614321], [2.398072, 2.813597, 41.376486], [1.22177, 1.558215, 28.063145], [1.24908, 1.51575, 35.845167], [1.196246, 1.553366, 43.557303], [3.981566, 1.218987, 27.559638], [4.01108, 1.245502, 35.26755], [3.970754, 1.188454, 43.063427], [1.561524, 4.326009, 28.05654], [1.512876, 4.27775, 35.845167], [1.558185, 4.322925, 43.567799], [4.333963, 3.964863, 27.524738], [4.274876, 4.007502, 35.26755], [4.326007, 3.958817, 43.073723], [5.344077, 5.50505, 21.895443], [5.151325, 5.467096, 29.741011], [5.139727, 5.47192, 37.498396], [5.247516, 5.515796, 45.235556], [3.140182, 2.72096, 29.743138], [3.146229, 2.70992, 37.498396], [3.065824, 2.716859, 45.232408], [5.566242, 5.504124, 23.949943], [5.523978, 5.523626, 31.672283], [5.52161, 5.519053, 39.426862], [2.75372, 2.744935, 23.947613], [2.761978, 2.761626, 31.672283], [2.766507, 2.757211, 39.431408], [2.759175, 2.787498, 0.076081], [5.514344, 5.539609, 27.805931], [5.523978, 5.523626, 35.556358], [5.542027, 5.510304, 43.284977], [2.783234, 2.774825, 27.805777], [2.761978, 2.761626, 35.556358], [2.747263, 2.74974, 43.316822], [2.758406, 5.469226, 25.872588], [2.792389, 5.404055, 33.614321], [2.791147, 5.387581, 41.367694], [5.5245, 2.700248, 25.813544], [5.493567, 2.642055, 33.614321], [5.500232, 2.627395, 41.368626], [2.78888, -0.018654, 22.21824], [2.734067, 0.134215, 29.734476], [2.731567, 0.119197, 37.498396], [2.761667, 0.075047, 45.245853], [0.032349, 2.893713, 29.719452], [0.030389, 2.881197, 37.498396], [-0.018512, 2.821041, 45.246456]]}}, "run_times": ["r²SCAN relaxation of a strained layer in the DFT code, 4 runs (20 atoms): 50 to 95 s each on 16 vCPUs (AMD EPYC, Intel Xeon).", "r²SCAN bands and permittivity of a strained layer in the DFT code, 2 runs (20 atoms): 72 to 142 s each on 16 vCPUs (AMD EPYC, Intel Xeon).", "r²SCAN, HSE06, dielectric-dependent hybrid and spin–orbit levels of a strained layer in the DFT code, 2 runs (20 atoms): 107 to 134 s each on 16 vCPUs (AMD EPYC).", "r²SCAN relaxation of the superlattice (120 atoms): 366 s on 16 vCPUs (Intel Xeon)."]}